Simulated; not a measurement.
{"material": "amorphous Al₁O₀.₃₃N₀.₇₈ on monolayer WSe₂", "family": "amorphous insulators on monolayer channels", "design": {"channel": "WSe2", "host": "Al", "guest": "Al", "share": 0.3, "nitrogen": 0.7}, "what": "one periodic stack of amorphous Al₁O₀.₃₃N₀.₇₈ and monolayer WSe₂, with two interfaces", "formula": "Al78W12H8N62O28Se24", "method": "A stack is periodic, with one perfect trigonal prismatic sheet of 12 formula units between the two faces of a film of the insulator. The film was melted and quenched alone by the learned potential PET-MAD, with every mass set to 25 u, and four hydrogens on each face, which extra anions balance (two H₂O in an oxide). Restraints kept it within 21 Å, the anions apart, and each hydrogen on an anion near its face. That potential, with D3's dispersion, laid the sheet on the film and set the stack's height. Then r²SCAN+rVV10 relaxed its atoms for up to about eight steps at Γ, and r²SCAN at one other k-point lined up the sheet and the film's middle by the potentials at their atoms. The insulator's edges are medians over 6 cells of the glass alone, which PET-MAD quenched and r²SCAN relaxed. They are from PBE0 with 1/ε∞ of exact exchange, in one snapshot of PET-MAD's zero-point and 300 K vibrations. The sheet is cut from the 2H crystal, as r²SCAN+rVV10 relaxes that. Its edges are the free sheet's in HSE06, each moved as spin–orbit coupling moves r²SCAN's. The code is our DFT code, but for the crystal, the spin–orbit shifts and the glass's ε∞, which are VASP's.", "check_against_measurements": {"summary": "This method failed its check, against 20 barriers for holes by photoemission on MoS₂ and WS₂ of one or more layers. A change of insulator was 1.31 eV off (root mean square), where 0.5 was allowed and predicting no change gives 1.28. The values were 1.0 eV off, and the worst, one each of TiO₂ and ZnO, 2.5 eV. Three changes of channel on silica were 0.95 eV off, against 0.57. Six conduction edges by internal photoemission were from 0.4 eV too low to 1.4 eV too high. These figures are from before hydrogen was tethered to the anions in the melt. The channel's gap, which the barrier for electrons subtracts, is unchecked, as are the density, the permittivity and the bonds.", "properties": {}}, "caveats": ["The barriers rest on the dipoles of the film's faces, which the potential and the assumed amount of hydrogen set, and the standard errors leave that out. The potential feels no long-range field, and nothing keeps a film unpolarised. So a stack's barriers are for the film's middle, between faces whose own can differ by 2 eV. An insulator that is grown on a sheet may meet it quite differently, and its screening of the sheet's gap isn't included.", "A stack has a gap if r²SCAN gives it over 0.3 eV at its one k-point. The others are averaged in, and the mean is unsound if they are the majority.", "By our own rule, a cell is partly crystallised if its cations' strongest Bragg peak is over half a perfect crystal's. Glassy ones have 0.15 to 0.4 of it, and some lie between.", "The hybrid's gaps of these glasses can miss those of real films by about 2 eV either way. Silica's is 9.9 eV against a measured 8.9 (Afanas'ev and Stesmans, 2000).", "The quick quench leaves defects in some films, such as molecules of water, or silicon with under four anions."], "this_stack": {"electron_barrier_ev": 1.905, "hole_barrier_ev": 0.696, "r2scan_gap_at_one_k_point_ev": 0.701}, "mean_of_all_stacks": {"electron_barrier_ev": 0.983, "hole_barrier_ev": 1.617, "percent_with_a_gap": 100.0}, "partly_crystallised": false, "strongest_bragg_peak_of_the_cations": 0.163, "closest_pair_across_without_hydrogen": {"atoms": "Se–Al", "angstrom": 2.81}, "hydrogens_on_no_anion": 0, "oxygens_with_two_or_more_hydrogens": 0, "quench_ps": 14.4, "structure_from_learned_potential": {"lattice_angstrom": [[11.424, 0.0, 0.0], [-5.712, 9.894, 0.0], [0.0, 0.0, 26.128]], "sites_fractional": [["W", 0.2047, 0.6312, 0.0584], ["Se", 0.871, 0.2966, 0.9956], ["Se", 0.8673, 0.2963, 0.1191], ["W", 0.368, 0.9628, 0.0578], ["Se", 0.0386, 0.6329, 0.9941], ["Se", 0.0379, 0.6307, 0.1209], ["W", 0.204, 0.1313, 0.0597], ["Se", 0.8703, 0.7985, 0.9952], ["Se", 0.8716, 0.7975, 0.1227], ["W", 0.3706, 0.4653, 0.0601], ["Se", 0.0357, 0.1287, 0.9969], ["Se", 0.0368, 0.1315, 0.1234], ["W", 0.5369, 0.7984, 0.0596], ["Se", 0.2054, 0.4644, 0.9954], ["Se", 0.2027, 0.4648, 0.1232], ["W", 0.5372, 0.2976, 0.0579], ["Se", 0.2024, 0.9656, 0.9946], ["Se", 0.2037, 0.9642, 0.1225], ["W", 0.7045, 0.6323, 0.0589], ["Se", 0.3692, 0.2987, 0.9956], ["Se", 0.3738, 0.2989, 0.1227], ["W", 0.8686, 0.9634, 0.0597], ["Se", 0.5364, 0.6313, 0.9959], ["Se", 0.5394, 0.6325, 0.1236], ["W", 0.6997, 0.1271, 0.058], ["Se", 0.3709, 0.7969, 0.9946], ["Se", 0.3693, 0.7985, 0.1223], ["W", 0.8708, 0.4669, 0.0573], ["Se", 0.5348, 0.1294, 0.9943], ["Se", 0.5343, 0.1286, 0.121], ["W", 0.0374, 0.7983, 0.0585], ["Se", 0.703, 0.466, 0.9942], ["Se", 0.705, 0.465, 0.1208], ["W", 0.0395, 0.2983, 0.059], ["Se", 0.7027, 0.9619, 0.9952], ["Se", 0.7025, 0.9655, 0.1233], ["Al", 0.7774, 0.6415, 0.4925], ["Al", 0.6485, 0.4624, 0.3247], ["N", 0.2127, 0.5875, 0.412], ["N", 0.5196, 0.6743, 0.419], ["Al", 0.2912, 0.0244, 0.7556], ["Al", 0.0219, 0.5421, 0.8145], ["Al", 0.9893, 0.3792, 0.5384], ["Al", 0.3752, 0.9797, 0.4596], ["Al", 0.732, 0.7913, 0.8323], ["Al", 0.7759, 0.335, 0.8258], ["N", 0.4345, 0.6593, 0.2543], ["Al", 0.4966, 0.8549, 0.5121], ["Al", 0.0289, 0.8047, 0.8163], ["Al", 0.5199, 0.6159, 0.7654], ["Al", 0.2222, 0.7642, 0.7398], ["Al", 0.474, 0.5979, 0.4853], ["Al", 0.9954, 0.1452, 0.3428], ["N", 0.9291, 0.2068, 0.5154], ["N", 0.7741, 0.6508, 0.3276], ["N", 0.0959, 0.2383, 0.2875], ["Al", 0.5381, 0.4493, 0.6791], ["N", 0.8641, 0.2041, 0.3271], ["N", 0.2027, 0.2006, 0.5015], ["N", 0.3268, 0.4553, 0.3445], ["N", 0.1268, 0.2018, 0.8758], ["O", 0.8263, 0.9059, 0.8789], ["Al", 0.8209, 0.3234, 0.363], ["Al", 0.3908, 0.9219, 0.3034], ["Al", 0.6653, 0.7603, 0.5739], ["N", 0.6653, 0.8753, 0.3434], ["N", 0.5576, 0.4954, 0.8003], ["Al", 0.3881, 0.722, 0.3998], ["O", 0.8754, 0.1168, 0.7065], ["Al", 0.9882, 0.5481, 0.6336], ["N", 0.6593, 0.627, 0.7098], ["N", 0.3856, 0.9084, 0.7689], ["N", 0.1091, 0.5784, 0.7498], ["N", 0.6178, 0.4847, 0.6141], ["Al", 0.7637, 0.6151, 0.6466], ["O", 0.3826, 0.6188, 0.7277], ["N", 0.3693, 0.765, 0.3335], ["Al", 0.9607, 0.8716, 0.5851], ["N", 0.795, 0.7786, 0.6192], ["O", 0.6079, 0.0939, 0.6925], ["N", 0.876, 0.4481, 0.5775], ["N", 0.1087, 0.4932, 0.3193], ["N", 0.1964, 0.367, 0.7795], ["N", 0.1387, 0.6695, 0.5913], ["N", 0.3276, 0.1869, 0.787], ["Al", 0.7866, 0.2995, 0.6188], ["O", 0.4393, 0.4372, 0.4605], ["N", 0.9471, 0.7481, 0.5321], ["N", 0.6107, 0.8559, 0.6698], ["Al", 0.5338, 0.1422, 0.8706], ["O", 0.9135, 0.5192, 0.3898], ["Al", 0.2054, 0.4897, 0.7354], ["Al", 0.3011, 0.5826, 0.3037], ["Al", 0.9713, 0.0558, 0.7361], ["Al", 0.197, 0.6487, 0.4745], ["O", 0.4768, 0.2598, 0.5327], ["N", 0.0666, 0.2412, 0.4061], ["Al", 0.5267, 0.8121, 0.2937], ["Al", 0.2556, 0.1394, 0.853], ["Al", 0.0081, 0.8223, 0.6962], ["Al", 0.9029, 0.189, 0.4448], ["Al", 0.9622, 0.2712, 0.6707], ["N", 0.2237, 0.2168, 0.607], ["N", 0.6323, 0.2773, 0.2182], ["Al", 0.4174, 0.1943, 0.3711], ["N", 0.0767, 0.7634, 0.3478], ["Al", 0.1023, 0.6167, 0.3652], ["Al", 0.2167, 0.0894, 0.6536], ["N", 0.649, 0.8948, 0.546], ["Al", 0.587, 0.1735, 0.2777], ["O", 0.3616, 0.3803, 0.6887], ["Al", 0.2668, 0.2896, 0.3036], ["O", 0.8423, 0.7364, 0.8056], ["Al", 0.5633, 0.6346, 0.2307], ["N", 0.921, 0.636, 0.6784], ["Al", 0.5461, 0.2113, 0.676], ["Al", 0.9843, 0.0272, 0.8604], ["O", 0.3629, 0.5856, 0.6239], ["N", 0.6116, 0.5082, 0.2482], ["O", 0.3859, 0.1408, 0.8874], ["N", 0.3481, 0.2423, 0.2519], ["N", 0.0684, 0.6901, 0.8517], ["N", 0.5744, 0.9983, 0.2777], ["Al", 0.8998, 0.6694, 0.3756], ["Al", 0.5059, 0.8844, 0.8103], ["O", 0.136, 0.1257, 0.7103], ["N", 0.2136, 0.8182, 0.4681], ["N", 0.9362, 0.959, 0.3506], ["Al", 0.2874, 0.0644, 0.2648], ["N", 0.9317, 0.6286, 0.2419], ["Al", 0.251, 0.586, 0.575], ["O", 0.3127, 0.0258, 0.5797], ["Al", 0.5158, 0.32, 0.7817], ["N", 0.3181, 0.8059, 0.6697], ["Al", 0.5116, 0.3358, 0.2238], ["Al", 0.4384, 0.9641, 0.7014], ["Al", 0.263, 0.2764, 0.7439], ["Al", 0.2231, 0.8522, 0.6179], ["Al", 0.7189, 0.044, 0.318], ["Al", 0.6443, 0.3903, 0.5639], ["Al", 0.4634, 0.496, 0.3928], ["N", 0.5472, 0.9901, 0.8659], ["Al", 0.0881, 0.2099, 0.5479], ["Al", 0.1038, 0.9609, 0.3559], ["N", 0.1225, 0.8563, 0.7517], ["O", 0.9546, 0.0119, 0.5573], ["Al", 0.2534, 0.3849, 0.6316], ["Al", 0.7877, 0.6517, 0.2561], ["N", 0.9009, 0.389, 0.6753], ["Al", 0.4851, 0.1137, 0.562], ["N", 0.5318, 0.384, 0.3765], ["O", 0.8944, 0.8871, 0.7156], ["Al", 0.6425, 0.8646, 0.4156], ["O", 0.4919, 0.8808, 0.4379], ["Al", 0.9941, 0.617, 0.5436], ["Al", 0.1737, 0.1648, 0.4349], ["Al", 0.7173, 0.0397, 0.6679], ["N", 0.8069, 0.2715, 0.4281], ["Al", 0.0627, 0.2766, 0.8229], ["O", 0.9287, 0.367, 0.2319], ["O", 0.9547, 0.3579, 0.8311], ["Al", 0.4272, 0.7222, 0.6699], ["N", 0.3585, 0.6667, 0.515], ["Al", 0.1677, 0.4197, 0.38], ["Al", 0.8193, 0.02, 0.5233], ["O", 0.0985, 0.9677, 0.847], ["Al", 0.7276, 0.5689, 0.7713], ["Al", 0.7312, 0.8004, 0.684], ["Al", 0.0593, 0.8326, 0.4693], ["N", 0.1383, 0.3977, 0.5744], ["N", 0.8048, 0.9833, 0.4486], ["N", 0.0945, 0.9064, 0.6359], ["N", 0.7252, 0.3508, 0.312], ["O", 0.8292, 0.1687, 0.6221], ["N", 0.7081, 0.4511, 0.4902], ["O", 0.4747, 0.9971, 0.517], ["Al", 0.5225, 0.3298, 0.4613], ["N", 0.7419, 0.7869, 0.2472], ["Al", 0.8512, 0.4328, 0.4565], ["O", 0.5988, 0.2377, 0.8117], ["O", 0.1358, 0.3784, 0.6795], ["N", 0.0932, 0.9801, 0.4294], ["N", 0.8714, 0.7369, 0.4347], ["O", 0.1187, 0.9595, 0.2859], ["O", 0.2431, 0.1642, 0.3601], ["N", 0.8432, 0.4923, 0.7878], ["O", 0.9649, 0.0973, 0.8008], ["N", 0.5866, 0.7799, 0.8006], ["Al", 0.9107, 0.9171, 0.4217], ["O", 0.7124, 0.2825, 0.8907], ["N", 0.0193, 0.5213, 0.4925], ["Al", 0.9207, 0.5073, 0.7249], ["N", 0.3617, 0.0778, 0.6884], ["N", 0.6092, 0.2292, 0.6068], ["N", 0.4233, 0.1482, 0.4369], ["Al", 0.0105, 0.3317, 0.2844], ["O", 0.6333, 0.6523, 0.5194], ["N", 0.5937, 0.3531, 0.7172], ["Al", 0.7846, 0.822, 0.3211], ["Al", 0.2979, 0.1813, 0.5506], ["Al", 0.09, 0.7868, 0.2772], ["N", 0.4205, 0.0922, 0.3162], ["Al", 0.797, 0.4073, 0.2465], ["N", 0.2663, 0.8804, 0.2483], ["H", 0.2953, 0.8477, 0.2172], ["H", 0.9617, 0.6357, 0.2045], ["H", 0.9092, 0.3149, 0.2003], ["H", 0.7887, 0.8668, 0.223], ["H", 0.7672, 0.2832, 0.919], ["H", 0.1414, 0.7319, 0.8786], ["H", 0.1506, 0.2457, 0.9109], ["H", 0.6078, 0.979, 0.8915]]}, "structure_after_r2scan": {"lattice_angstrom": [[11.424, 0.0, 0.0], [-5.712, 9.894, 0.0], [0.0, 0.0, 26.128]], "sites_fractional": [["W", 0.2369, 0.6218, 0.0578], ["Se", 0.9036, 0.288, 0.9939], ["Se", 0.9015, 0.2868, 0.1184], ["W", 0.4016, 0.9552, 0.0571], ["Se", 0.0713, 0.6241, 0.9932], ["Se", 0.0704, 0.6221, 0.121], ["W", 0.2373, 0.1225, 0.0588], ["Se", 0.9025, 0.7895, 0.9941], ["Se", 0.9045, 0.7901, 0.1224], ["W", 0.4027, 0.4567, 0.0593], ["Se", 0.0694, 0.1189, 0.9955], ["Se", 0.0702, 0.1227, 0.1229], ["W", 0.5691, 0.7909, 0.0587], ["Se", 0.2386, 0.4558, 0.9939], ["Se", 0.2347, 0.4552, 0.1228], ["W", 0.5718, 0.2899, 0.0576], ["Se", 0.2351, 0.9566, 0.9935], ["Se", 0.2364, 0.9555, 0.1219], ["W", 0.7376, 0.6236, 0.0585], ["Se", 0.4032, 0.291, 0.9948], ["Se", 0.4076, 0.291, 0.1223], ["W", 0.9017, 0.9552, 0.0588], ["Se", 0.5695, 0.6233, 0.9954], ["Se", 0.5702, 0.625, 0.1231], ["W", 0.7324, 0.1191, 0.057], ["Se", 0.4032, 0.7887, 0.9935], ["Se", 0.4012, 0.79, 0.1221], ["W", 0.9036, 0.4578, 0.0566], ["Se", 0.5667, 0.1214, 0.9934], ["Se", 0.5682, 0.1212, 0.1216], ["W", 0.0698, 0.7897, 0.0577], ["Se", 0.7365, 0.4588, 0.9934], ["Se", 0.7389, 0.4563, 0.1213], ["W", 0.0725, 0.2888, 0.0577], ["Se", 0.7351, 0.9537, 0.9938], ["Se", 0.7356, 0.9576, 0.1226], ["Al", 0.7699, 0.6425, 0.4922], ["Al", 0.6411, 0.463, 0.3235], ["N", 0.2035, 0.5881, 0.4117], ["N", 0.5102, 0.675, 0.4186], ["Al", 0.2841, 0.0269, 0.7557], ["Al", 0.0165, 0.5457, 0.8148], ["Al", 0.9801, 0.3806, 0.539], ["Al", 0.3726, 0.9802, 0.4589], ["Al", 0.7297, 0.8006, 0.8334], ["Al", 0.7713, 0.3389, 0.8261], ["N", 0.4293, 0.6602, 0.2538], ["Al", 0.488, 0.855, 0.5128], ["Al", 0.024, 0.8085, 0.8171], ["Al", 0.5146, 0.619, 0.7661], ["Al", 0.215, 0.7659, 0.7399], ["Al", 0.4663, 0.5987, 0.4851], ["Al", 0.9881, 0.1466, 0.3426], ["N", 0.9199, 0.2085, 0.5154], ["N", 0.7675, 0.6516, 0.3269], ["N", 0.088, 0.2396, 0.2869], ["Al", 0.5312, 0.4517, 0.6798], ["N", 0.8555, 0.2041, 0.3268], ["N", 0.1955, 0.2047, 0.5018], ["N", 0.3189, 0.4565, 0.3441], ["N", 0.1236, 0.2069, 0.8762], ["O", 0.8241, 0.9129, 0.8806], ["Al", 0.8126, 0.325, 0.3626], ["Al", 0.383, 0.9224, 0.3039], ["Al", 0.6583, 0.7598, 0.5737], ["N", 0.6572, 0.8744, 0.3433], ["N", 0.5512, 0.4974, 0.801], ["Al", 0.3789, 0.7222, 0.3995], ["O", 0.8685, 0.1195, 0.7074], ["Al", 0.9809, 0.55, 0.634], ["N", 0.6538, 0.6292, 0.7109], ["N", 0.3781, 0.9107, 0.7693], ["N", 0.1025, 0.5809, 0.7503], ["N", 0.6101, 0.4881, 0.6147], ["Al", 0.7567, 0.6174, 0.6473], ["O", 0.3768, 0.6221, 0.7288], ["N", 0.3617, 0.7646, 0.3329], ["Al", 0.9533, 0.8736, 0.5854], ["N", 0.7872, 0.7807, 0.6197], ["O", 0.6, 0.0961, 0.6929], ["N", 0.8671, 0.4503, 0.5779], ["N", 0.1008, 0.4942, 0.319], ["N", 0.1925, 0.3711, 0.7804], ["N", 0.1303, 0.6707, 0.5916], ["N", 0.3224, 0.1898, 0.7874], ["Al", 0.7788, 0.302, 0.6197], ["O", 0.4335, 0.4388, 0.46], ["N", 0.9394, 0.75, 0.5318], ["N", 0.6034, 0.8583, 0.6714], ["Al", 0.5298, 0.1442, 0.8698], ["O", 0.9054, 0.5196, 0.3892], ["Al", 0.1993, 0.4923, 0.7361], ["Al", 0.2933, 0.5828, 0.3031], ["Al", 0.965, 0.0583, 0.7364], ["Al", 0.1886, 0.6502, 0.4745], ["O", 0.469, 0.262, 0.533], ["N", 0.0579, 0.2421, 0.4058], ["Al", 0.5186, 0.8128, 0.2938], ["Al", 0.2529, 0.1431, 0.8536], ["Al", 0.0009, 0.8247, 0.6966], ["Al", 0.8941, 0.1902, 0.4448], ["Al", 0.9547, 0.2733, 0.6711], ["N", 0.2169, 0.2197, 0.6074], ["N", 0.6222, 0.2731, 0.2175], ["Al", 0.4102, 0.1959, 0.3713], ["N", 0.0692, 0.7644, 0.3479], ["Al", 0.0929, 0.6167, 0.365], ["Al", 0.2096, 0.0914, 0.6538], ["N", 0.6417, 0.8944, 0.5459], ["Al", 0.5793, 0.173, 0.2781], ["O", 0.3548, 0.3832, 0.6895], ["Al", 0.2587, 0.2904, 0.3039], ["O", 0.8372, 0.7411, 0.8075], ["Al", 0.5599, 0.6352, 0.2324], ["N", 0.9146, 0.6388, 0.6787], ["Al", 0.537, 0.2118, 0.6758], ["Al", 0.9822, 0.0324, 0.8609], ["O", 0.3543, 0.5869, 0.6245], ["N", 0.6079, 0.5076, 0.2474], ["O", 0.3832, 0.1439, 0.8885], ["N", 0.339, 0.2429, 0.251], ["N", 0.0611, 0.6921, 0.853], ["N", 0.5672, 0.9987, 0.2781], ["Al", 0.8921, 0.6701, 0.3755], ["Al", 0.501, 0.8873, 0.8097], ["O", 0.1299, 0.1277, 0.7111], ["N", 0.2072, 0.8208, 0.4676], ["N", 0.9291, 0.9613, 0.35], ["Al", 0.2804, 0.0655, 0.2651], ["N", 0.9284, 0.6296, 0.2414], ["Al", 0.2426, 0.5869, 0.5754], ["O", 0.3047, 0.0281, 0.5797], ["Al", 0.5104, 0.3234, 0.7818], ["N", 0.3103, 0.8073, 0.6701], ["Al", 0.5035, 0.334, 0.2237], ["Al", 0.4314, 0.9654, 0.7016], ["Al", 0.2567, 0.2791, 0.7444], ["Al", 0.215, 0.8537, 0.6182], ["Al", 0.7117, 0.0435, 0.3182], ["Al", 0.638, 0.393, 0.5646], ["Al", 0.4555, 0.4966, 0.3925], ["N", 0.5438, 0.9929, 0.8656], ["Al", 0.0793, 0.2116, 0.5483], ["Al", 0.097, 0.964, 0.3559], ["N", 0.1156, 0.8584, 0.7522], ["O", 0.9469, 0.0139, 0.5577], ["Al", 0.2458, 0.387, 0.6324], ["Al", 0.7848, 0.6529, 0.2558], ["N", 0.8941, 0.3919, 0.6757], ["Al", 0.4771, 0.1157, 0.5619], ["N", 0.5234, 0.3856, 0.3749], ["O", 0.8876, 0.8896, 0.7161], ["Al", 0.6337, 0.8648, 0.4159], ["O", 0.4817, 0.8819, 0.4376], ["Al", 0.9859, 0.619, 0.5438], ["Al", 0.1629, 0.1662, 0.4358], ["Al", 0.7099, 0.0422, 0.6689], ["N", 0.798, 0.2723, 0.4276], ["Al", 0.058, 0.2805, 0.8232], ["O", 0.9204, 0.3673, 0.231], ["O", 0.9488, 0.3607, 0.8312], ["Al", 0.4202, 0.724, 0.6706], ["N", 0.3497, 0.6667, 0.515], ["Al", 0.1593, 0.4207, 0.3798], ["Al", 0.8114, 0.0213, 0.5233], ["O", 0.0957, 0.9718, 0.8482], ["Al", 0.7232, 0.5747, 0.7732], ["Al", 0.7241, 0.8026, 0.6846], ["Al", 0.0527, 0.835, 0.4692], ["N", 0.1283, 0.3985, 0.5755], ["N", 0.7967, 0.985, 0.4484], ["N", 0.0869, 0.9085, 0.6362], ["N", 0.7171, 0.3507, 0.3109], ["O", 0.8209, 0.1712, 0.6231], ["N", 0.7005, 0.4517, 0.4903], ["O", 0.4691, 0.9988, 0.5175], ["Al", 0.5142, 0.3295, 0.4625], ["N", 0.738, 0.7871, 0.2466], ["Al", 0.8428, 0.4334, 0.4566], ["O", 0.595, 0.2433, 0.8123], ["O", 0.1283, 0.3796, 0.6806], ["N", 0.085, 0.9822, 0.4293], ["N", 0.8634, 0.7381, 0.4343], ["O", 0.112, 0.96, 0.2859], ["O", 0.2358, 0.1651, 0.3597], ["N", 0.838, 0.4968, 0.7886], ["O", 0.9606, 0.1004, 0.8013], ["N", 0.5816, 0.7824, 0.8019], ["Al", 0.9025, 0.9184, 0.4213], ["O", 0.7104, 0.2827, 0.8911], ["N", 0.0108, 0.5225, 0.4926], ["Al", 0.9138, 0.5105, 0.7253], ["N", 0.3537, 0.0782, 0.6884], ["N", 0.6014, 0.2314, 0.6068], ["N", 0.4214, 0.1499, 0.4366], ["Al", 0.0021, 0.3328, 0.2842], ["O", 0.6261, 0.6528, 0.519], ["N", 0.5846, 0.3526, 0.717], ["Al", 0.7784, 0.8231, 0.3209], ["Al", 0.2897, 0.1836, 0.5509], ["Al", 0.0843, 0.7884, 0.2772], ["N", 0.4127, 0.0931, 0.3162], ["Al", 0.7874, 0.4055, 0.2452], ["N", 0.2602, 0.882, 0.2484], ["H", 0.2925, 0.8483, 0.2186], ["H", 0.959, 0.6358, 0.2043], ["H", 0.901, 0.31, 0.2009], ["H", 0.7819, 0.8674, 0.2225], ["H", 0.767, 0.2749, 0.9166], ["H", 0.1417, 0.739, 0.8767], ["H", 0.1501, 0.2558, 0.9102], ["H", 0.6103, 0.9855, 0.8893]]}, "definitions": "The barrier for holes is the channel's valence edge less the insulator's, and that for electrons is the insulator's conduction edge less the channel's. By our own rule, the glass's valence edge passes over one filled level for every 20 anions, which in oxides usually puts it 0.2 to 0.7 eV under the highest, and with nitrogen can put it further. Its conduction edge passes over up to as many empty levels that are spread over fewer than ten atoms.", "run_times": ["r²SCAN and HSE06 on the channel in our DFT code, 2 runs (3 to 12 atoms): 24 to 45 s each on 16 vCPUs (AMD EPYC, Intel Xeon).", "melt, quench and vibrations of the glass with PET-MAD, 6 runs (135 atoms): 2,981 to 3,969 s each on 4 vCPUs (AMD EPYC).", "r²SCAN relaxation of the glass in our DFT code, 6 runs (135 atoms): 101 to 313 s each on 16 vCPUs (AMD EPYC, Intel Xeon).", "levels of the glass in our DFT code, once with HSE06 and twice with dielectric-dependent PBE0, 6 runs (135 atoms): 125 to 267 s each on 16 vCPUs (AMD EPYC).", "melt and quench of the film with PET-MAD, 16 runs (176 atoms): 951 to 3,625 s each on 4 vCPUs (AMD EPYC, Intel Xeon).", "relaxation of the sheet on the film with PET-MAD and D3, 16 runs (212 atoms): 195 to 1,194 s each on 4 vCPUs (AMD EPYC, Intel Xeon).", "r²SCAN+rVV10 relaxation of the stack in our DFT code, 16 runs (212 atoms): 58 to 149 s each on 16 vCPUs (AMD EPYC, Intel Xeon)."]}